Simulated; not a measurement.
{"property": "XPS core-level shifts at a defect", "host": "zinc-blende GaP", "formula": "GaP", "space_group": "F-43m", "defect": "N on a site of P next to an interstitial H", "symbol": "N_P–H_i(-1)", "charge": -1, "series": ["Core-level shifts of N in zinc-blende GaP", "Core-level shifts of the host's atoms around a guest on a site of P next to an interstitial H in zinc-blende GaP"], "method": "Every value is calculated by DFT, and not measured, in the plane-wave PAW program VASP 6.6.1. The cell has 216 sites, on a lattice from r²SCAN in our DFT code, with one mean-value k-point, a cutoff of 410 eV, a finer grid for the density than usual and the PAW files Ga_GW, H, N and P_GW. The Ga that gets a hole has Ga_d_GW instead, whose d shell is in the valence, both with the hole and without, but not in the relaxation or the table of atoms. The start is the lowest state of this charge in an earlier search of many sites, shapes and spins, in r²SCAN and HSE06. Its relaxation is in the meta-GGA r²SCAN, as a closed shell. That state's bonds, charges and core levels are used to choose at most three atoms, within 5.5 Å of the defect. On that structure, r²SCAN, the screened hybrid HSE06 and the GGA PBEsol give each one's binding energy as the difference of two total energies (ΔSCF), without and with a whole core hole. Its electron leaves the cell, the valence electrons relax, and the atoms and the other core electrons are held. The hole has no spin, and there is no spin–orbit coupling. Such an energy holds a constant of the PAW file, so only its shift is given, from a reference in the same supercell. Our own code aligns each cell with the perfect one by its far atoms' core levels, and takes out the potential of a charged defect's images, as Kumagai and Oba's point charges (Phys. Rev. B 89, 195205) in the crystal's calculated static permittivity. Bader charges are from critic2, with the smooth valence density summed in the whole density's basins, so they can differ from all-electron ones. The warm-ups start from neutral atoms' density, which in a charged cell draws a harmless warning from VASP's mixer (BRMIX).", "definitions": "A positive shift is to a higher binding energy. It's that between two peaks of one sample, with one Fermi level, in the limit of few defects. A defect that moves the Fermi level also moves all the peaks together, which isn't counted. A charged defect's own potential is counted, with no screening by free carriers or by a nearby defect of the other sign. The initial-state part is from the Kohn–Sham core level in the ground state, and the screening part is the rest, which is negative where the electrons screen the hole better than at the reference. The final state is the one that an SCF with a closed shell reached, and there are no satellites, widths or intensities. Few atoms lie beside a dilute defect, so a shift doesn't show that its peak could be seen. A small v is a vacancy.", "lab_check": "This method missed its lab check, whose mark was a mean miss of 25%. On 36 shifts of a host's atom with one or two known bonds changed, r²SCAN's mean miss was 0.63 eV, or 56% of the measured shifts' mean size (59% in HSE06 and 52% in PBEsol). Of the 34 that were measured at 0.3 eV or more, it gave 33 the right sign and 1 almost no shift, but it gave the smaller shift of Si–H in silicon the wrong sign. All are lines of O, C, Si, Ge or As, so no metal's line was checked, and none was measured at a lone defect in a bulk crystal. They are of the same bond at a surface, at an interface or in a film, where its strain, screening and charge differ. Our shift was too large in 13 of the 14 where our defect was charged (mostly O–H), and too small in 15 of the 22 where it was neutral. On 6 shifts between two forms of a guest, mostly in heavily doped or implanted samples, r²SCAN's mean miss was 2.55 eV (89%), with every sign right. Most of that miss is from two shifts in SiO₂ between forms of opposite charge, which it made about 2.5 times too large.", "known_error": "In our tests in r²SCAN, a cell about twice as large moved 35 shifts at 16 charged defects by a mean 0.02 eV (1.5% of their mean size) and at most 0.08, and 12 shifts at 6 neutral ones by a mean 0.04 eV (6%) and at most 0.15, at a deep defect in silicon. A cutoff of 600 eV with harder PAW files for the light elements moved 20 shifts by a mean 0.01 eV (0.7%). Like atoms' core levels in the perfect cells differ by up to 0.04 eV, and mostly by under 0.01, so a shift of under 0.1 eV means little. Searching 61 defects again, with three times the random moves, found a lower state at 7 of their 183 stable charges (4%).", "notes": ["H has no core level.", "With one k-point, atoms that should be alike beside a deep defect in silicon can differ in their places and shifts, and the most shifted of them is the one given. This host has shown the same error.", "In our tests on a few gas molecules, the frozen core of this PAW file for P made P 2p shifts about 8% larger than all-electron ΔSCF's in PySCF."], "lines": [{"line": "N 1s", "atom": "N2", "which": "the defect's own N", "neighbours_in_r²SCAN": "4 Ga at 1.99 to 2.09 Å", "Bader_charge_in_r²SCAN_e": -1.36, "against": "the line of N_P(0) in the same crystal", "shift_eV": {"r²SCAN": -0.77, "HSE06": -0.79, "PBEsol": -0.71}, "agreement_between_methods": "The three methods agree on the sign. They span 0.08 eV, or 11% of their mean size.", "parts_in_r²SCAN_eV": {"initial_state": -0.78, "screening": 0.01}, "alignment_and_images_included_in_r²SCAN_eV": -0.2, "reference_sites_in_r²SCAN": [{"neighbours": "4 Ga at 2.05 to 2.06 Å", "Bader_charge_e": -1.36}]}, {"line": "Ga 2p", "atom": "Ga4", "which": "the Ga whose bonds the defect changes most, or one of several such, which is on or near a site of its own, 1.8 Å from the nearest part of the defect", "neighbours_in_r²SCAN": "1 H at 1.78 Å, 1 N at 2.08 Å and 3 P at 2.41 to 2.55 Å", "Bader_charge_in_r²SCAN_e": 1.04, "against": "the line of Ga in the perfect crystal", "shift_eV": {"r²SCAN": -0.41, "HSE06": -0.38, "PBEsol": -0.4}, "agreement_between_methods": "The three methods agree on the sign. They span 0.03 eV, or 8% of their mean size.", "parts_in_r²SCAN_eV": {"initial_state": -0.55, "screening": 0.14}, "alignment_and_images_included_in_r²SCAN_eV": -0.24, "reference_sites_in_r²SCAN": [{"neighbours": "4 P at 2.36 Å", "Bader_charge_e": 0.8}]}, {"line": "P 2p", "atom": "P10", "which": "of the P at and around the defect, the one with the largest initial-state shift, which is on or near a site of its own, 2.8 Å from the nearest part of the defect", "neighbours_in_r²SCAN": "4 Ga at 2.33 to 2.41 Å", "Bader_charge_in_r²SCAN_e": -0.79, "against": "the line of P in the perfect crystal", "shift_eV": {"r²SCAN": -0.47, "HSE06": -0.48, "PBEsol": -0.44}, "agreement_between_methods": "The three methods agree on the sign. They span 0.04 eV, or 9% of their mean size.", "parts_in_r²SCAN_eV": {"initial_state": -0.44, "screening": -0.03}, "alignment_and_images_included_in_r²SCAN_eV": -0.23, "reference_sites_in_r²SCAN": [{"neighbours": "4 Ga at 2.36 Å", "Bader_charge_e": -0.8}]}], "structure_in_r²SCAN": {"shape": "One H lies between the sites, with 2 Ga at 1.77 to 1.78 Å. One N lies on a 4-fold site of P, with 4 Ga at 1.99 to 2.09 Å and 1 H at 2.46 Å. Those two atoms are 2.46 Å apart.", "largest_force_eV_per_Å": 0.03, "triplet_above_the_closed_shell_at_this_structure_and_k_point_eV": 2.07, "references": {"N_P(0)": "One N lies on a 4-fold site of P, with 4 Ga at 2.05 to 2.06 Å."}, "primitive_cell_Å": ["2.7260 -2.7260 0.0000", "-2.7260 0.0000 -2.7260", "2.7260 2.7260 0.0000"], "supercell_matrix": [[-3, -6, -3], [-3, 0, 3], [-3, 0, -3]], "nearest_image_Å": 16.4}, "run_times": ["r²SCAN relaxation in VASP, with core levels and a triplet's single point, 2 runs (216 to 217 atoms): 1,412 to 1,764 s each on 16 vCPUs (AMD EPYC).", "r²SCAN relaxation of the perfect cell in VASP, with core levels (216 atoms): 505 s on 16 vCPUs (AMD EPYC).", "r²SCAN single point in VASP, and its Bader charges in critic2, 3 runs (216 to 217 atoms): 823 to 1,510 s each on 16 vCPUs (AMD EPYC).", "r²SCAN single points without a core hole and with each, in VASP, from a semilocal warm-up, 5 runs (216 to 217 atoms): 912 to 2,361 s each on 16 vCPUs (AMD EPYC, Intel Xeon).", "HSE06 single point without a core hole, in VASP, from a semilocal warm-up, 5 runs (216 to 217 atoms): 1,547 to 2,144 s each on 16 vCPUs (AMD EPYC).", "HSE06 single point with a core hole, in VASP, from a semilocal warm-up, 6 runs (216 to 217 atoms): 1,564 to 2,580 s each on 16 vCPUs (AMD EPYC, Intel Xeon).", "PBEsol single points without a core hole and with each, in VASP, from a semilocal warm-up, 5 runs (216 to 217 atoms): 366 to 589 s each on 16 vCPUs (AMD EPYC, Intel Xeon).", "PBEsol single point without a core hole, in VASP, from a semilocal warm-up (216 atoms): 176 s on 16 vCPUs (Intel Xeon)."]}